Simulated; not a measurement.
{"formula": "Ta", "space_group": "Im-3m", "property": "sound speeds, the Debye temperature, and rough estimates of the thermal conductivity", "method": {"name": "Christoffel's equation for sound, starting from the crystal as relaxed in r²SCAN+D3", "program": "dft", "run_in": "r²SCAN+D3", "by_quantity": ["Debye temperature, longitudinal speed of sound, transverse speed of sound: r²SCAN+D3, from the elastic constants"], "in_general": "The elastic constants, from strained cells in the ground state's own method, give the speeds and the Debye temperature. Cahill's model gives the conductivity of a glass, and Slack's formula a rough one for the crystal, with no scattering calculated and the anharmonicity guessed from Poisson's ratio. In our test on 51 measured crystals, with r²SCAN's elastic constants, Slack's was typically off by a factor of 2.6, either way. The ground state's own program gives the stresses. Our own scripts fit the elastic constants to them, and apply the published formulas."}, "values": {"longitudinal_sound_speed_of_a_polycrystal_in_km/s": 4.22, "shear_sound_speed_of_a_polycrystal_in_km/s": 2.03, "Debye_mean_of_the_sound_speeds_in_km/s": 2.28, "highest_sound_speed_in_any_direction_in_km/s": 4.32, "lowest_sound_speed_in_any_direction_in_km/s": 1.83, "acoustic_impedance_of_a_polycrystal_in_MRayl": 71.3, "Debye_temperature_from_the_elastic_constants_in_K": 259, "least_lattice_thermal_conductivity_at_300_K_by_Cahill's_model_in_W/(m_K)": 0.63, "lattice_thermal_conductivity_at_300_K_by_Slack's_formula_in_W/(m_K)": null}, "structure": {"cell": {"a": 3.29}, "sites": [["Ta", "2a", 0, 0, 0]], "relaxed_in": "r²SCAN+D3", "starting_structure": "a measured one from the Crystallography Open Database"}, "notes_on_the_results": {"notes": ["Sound, from the elastic constants by the DFT code's r²SCAN+D3: in a polycrystal 4.22 km/s lengthwise and 2.03 in shear, from a bulk modulus of 209 GPa, a shear modulus of 69.4 GPa and a density of 16.88 g/cm³. Its acoustic impedance is 71.3 MRayl.", "The three waves' speeds in km/s are 4.10, 2.17 and 2.17 along a. Over all directions they range from 1.83 to 4.32.", "Debye temperature: 259 K, from a mean speed of 2.28 km/s, which is over the single crystal's directions and weights the slowest waves most.", "Cahill's model gives 0.63 W/(m K) at 300 K for the conductivity that its lattice would have as a glass, which is roughly the least that it could have.", "In r²SCAN+D3 it is a metal, whose electrons carry and scatter heat, so Slack's estimate is left out."]}, "run_times": {"this_calculation": ["r²SCAN+D3 relaxation in a fixed cell for the elastic constants, 2 runs (1 atom, 29×29×29 k-mesh, 1 step): 8 to 12 s each on 16 vCPUs."]}}